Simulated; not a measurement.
{"formula": "BaIr2GeB", "space_group": "I4mm", "property": "optical response and colour of a metal", "method": {"name": "r²SCAN", "program": "dft", "known_error": "In our tests on 21 metals, its reflectance near 633 nm missed the measured one by 4 percentage points in the median, but by 19 to 28 in copper, TiN and AuAl₂, and in an earlier test by 38 in VN."}, "notes": ["The spectrum is that of independent particles, without local fields or spin–orbit coupling. The free electrons' damping isn't calculated, but taken as 0.1 eV. The transitions between bands are smeared by 0.1 eV, and their lifetimes, which would smooth peaks and dips, are left out.", "A reflectance is a flat surface's at normal incidence, and the colour is that of its mirror reflection in daylight. They and ε are means over polarisations. The film is free-standing and has that mean ε, and the sunlight is AM1.5G. The sphere is far smaller than the wavelength, and a value for a range is a mean over photon energy.", "The lowest plasmon is taken as the first energy at which ε₁ rises through zero with an ε₂ under 2, or under 5 if that zero is sharp. The strongest peak of energy loss can lie far higher. Over 8 eV ε₁ often grazes zero, so the plasmon can be many eV wide, and another zero could have counted. Its energy hasn't been tested against measurement."], "values": {"unscreened_plasma_energy_of_free_electrons_eV": 2.98, "least_unscreened_plasma_energy_over_polarisations_eV": 2.45, "polarisation_of_plasmon_and_onset": "along c", "lowest_plasmon_eV": 11.88, "interband_onset_eV": null, "reflectance_percent": {"450 nm": 34, "550 nm": 38, "633 nm": 36, "650 nm": 37}, "permittivity_at_633_nm": {"ε1": 4.9, "ε2": 12}, "interband_ε2": {"0.5 eV": 16, "0.75 eV": 11, "1 eV": 12, "1.25 eV": 15, "1.5 eV": 18, "2 eV": 12, "3 eV": 9.2, "5 eV": 6.3}, "colour_CIELAB": {"L*": 67, "a*": -1, "b*": 3, "C*": 3}, "sunlight_absorbed_by_an_opaque_piece_percent": 57, "daylight_through_a_10_nm_film_percent": 37, "width_of_hyperbolic_range_eV": 0.0, "absorption_of_a_small_sphere_in_water_um2_per_um3": {"400 to 700 nm": 14, "700 to 1350 nm": 8.3}, "mean_interband_ε2_from_800_to_2500_nm": 14}, "structure": {"cell": {"a": 4.029, "c": 12.04}, "sites": [["Ba", "2a", 0, 0, 0], ["Ir", "4b", 0, 0.5, 0.2328], ["Ge", "2a", 0, 0, 0.3495], ["B", "2a", 0, 0, 0.6789]], "relaxed_in": "r²SCAN", "starting_structure": "a calculated one from the Open Quantum Materials Database"}, "ground_state": {"method": "r²SCAN", "program": "dft", "energy_above_hull_meV_per_atom": 23, "magnetic_order": "none"}, "notes_on_the_results": {"notes": ["The free electrons' plasma energy is 2.98 eV (2.5 across c and 3.8 along c). The plasmon is given for light polarised along c, where the crystal conducts best. That polarisation's ε₁ first rises through zero at 1.71 eV, but with an ε₂ of 4.9 that is too damped to count as a plasmon. With such a loss a zero counts only if its width is under a fifth of its energy, and this one's width is 0.82 eV. The lowest zero that is sharp, or has little loss, is the plasmon at 11.88 eV.", "Up to 8 eV, the mean ε₂ of the transitions between bands has local peaks of 18 at 1.5 eV, 13 at 3.7 eV and 6.9 at 6.1 eV. For light polarised along c, the ε₂ of the transitions between bands is already over 1 at 0.3 eV, the lowest energy that is looked at, so no onset is given. A clear window, in which it stays under 1 just above the plasmon, is looked for only where the plasmon lies under 5 eV.", "At 633 nm, by axis, ε is 5.7 + 16i across c and 3.2 + 3.4i along c. Depending on the polarisation, it reflects 46% across c and 18% along c, a contrast of 28 points.", "Between 0.5 and 5 eV, a small sphere of it in water absorbs with its most prominent peak at 1.72 eV, where its cross-section for each volume is 13 μm² per μm³ and ε is 0.17 + 4.7i for the polarisation that absorbs most. By 5 eV that cross-section has risen further, to 64. The sphere's plasmon needs ε₁ near −3.5 and a small ε₂.", "From 0.53 eV to 1.70 eV, ε₁ is negative for one polarisation and positive for another, and that is the widest of several such stretches. But to count as hyperbolic it has to be larger in size than ε₂ in both, and no such range is 0.05 eV wide. Within that stretch it comes nearest at 0.84 eV, where ε is 13 + 13i across c and −11 + 11i along c."]}, "run_times": {"this_property": ["r²SCAN single point with independent-particle optics (5 atoms, 800 k-points, 400-point k-mesh for the optics, 76 bands, k·p interpolation between the k-points): 58 s on 4 vCPUs (Intel Xeon)."]}}